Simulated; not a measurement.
{"title": "HBr breaking its H–Br bond, on bare Au(111)", "sort": "an etchant's dissociation", "process": "chemical etching, by neutral molecules or atoms in a vacuum, with no ions, light or solvent", "equation": "the surface + HBr(g) → Br (on 3 Au) + H (on 1 Au)", "notation": "A star marks an atom that is bound to the rest of the solid, a dot a dangling bond, and (g) one molecule or atom in the gas.", "surface": "bare Au(111).", "molecules": ["HBr, hydrogen bromide"], "series": [{"series": "A molecule breaks one of its bonds on a bare surface (the surface: bare Au(111))", "what_changes": "the etchant", "here": "HBr"}, {"series": "A molecule breaks one of its bonds on a bare surface (the etchant: HBr)", "what_changes": "the surface and its site", "here": "bare Au(111)"}], "method": {"slab": "The slab was cut from the bulk crystal, with 4 atomic layers. The lowest 2 are held at the bulk's places. For this record DFT relaxed all but the 32 held atoms of the slab's 64 (Au₆₄), in a periodic cell of 11.60 by 11.60 Å at 120° (1.16 nm²) that is 22.5 Å high.", "dft": "Plane-wave PAW DFT, with a cutoff of 510 eV (around which the plane waves fade out), a 4×4 mesh of k-points shifted from Γ by 0.5 and 0.5 of a step, Gaussian smearing of 0.2 eV and a dipole correction. Each gas is one molecule in a box, at the same cutoff. Structures were converged on r²SCAN+rVV10's own forces, to 0.03 eV/Å unless a doubt says otherwise, by our optimiser, in which a learned potential only chooses the next point. Each energy is then a single point with a search for lower electronic states, magnetic ones included. The values in rev-vdW-DF2 and RPBE are such single points on r²SCAN+rVV10's structures, and not those methods' own minima or saddles. RPBE has no dispersion term, so can put a state that dispersion binds, as it does a large adsorbed molecule, far too high.", "search": "Paths were searched with the potential PET-MAD (PET-MAD-S 1.6, learned from r²SCAN without spin), with D3(BJ) added. From 1 choice of reacting atoms it relaxed 95 poses with the bonds half made, tried to climb from 1 of them to saddles, and drove the bonds from 10 other starts, and found 11 paths, repeats included. 3 of the lowest paths were then tried in DFT. The record gives one that runs downhill from the gas if there is one, and otherwise the lowest, preferring those without side reactions. Each saddle has a negative curvature in DFT, and was followed down on both sides. A lower path, or another reaction altogether, may exist. Any barrier between the gas and the path's start wasn't searched for in DFT. Beside those counts, a second search from 21 new starts, with another learned potential, offered DFT one further path. The path that is given came from it. The lowest product was sought from poses of the whole gas, and then by 416 relaxations in another learned potential, with the fragments set down at random sites or as in like cases' products. DFT relaxed 4 of the forms that those searches gave. The times that are listed leave out those searches' runs on the potentials.", "zero_point_terms": "They are harmonic, from the vibrations of 4 atoms at and around the reacting bonds, with all the others held.", "warnings": "The optimiser's points go through the program's interface for dynamics, which can warn of a trajectory's energy whenever the search jumps to an unrelated structure. A real change of electronic state at a given structure shows against its single point, and is then listed as a doubt."}, "known_errors": ["This sort of step hasn't been checked against measurements. Where 17 saddles from the same search were set against experiments, mostly for small molecules on silicon and metals, r²SCAN+rVV10's energy from the gas was off by 0.38 eV on average (70% of their mean size), and too low in 16. In a related check of 14 measured bonds of H, O, Cl and I atoms to metals, r²SCAN+rVV10 overbound by a mean 12% (28% in the four with a halogen), where RPBE erred by 5%.", "In a random 44 steps with a whole barrier, a harder search from another seed moved that by a mean 0.04 eV (3%), and lowered no highest saddle by over 0.05 eV, but in two it found only a barrier 0.3 or 0.5 eV (5 or 48%) higher. Of eight with a partial or stray path, it lowered one by 1.05 eV (75% of those barriers' mean). Of 11 with no barrier, it gave a saddle in one. ", "Energies are electronic ones, extrapolated to no smearing, with no zero-point, thermal or entropy terms and no spin–orbit coupling. They hold for this slab and coverage, and the slab's size wasn't varied for this case."], "doubts": ["The slab lacks the real face's herringbone reconstruction."], "reacting_bonds": {"mechanism_searched": "One H–Br bond parts. The halves were drawn towards open atoms of the surface, but are free to end anywhere, or to part further.", "site_and_mechanism": "with Br drawn to Au and H to Au", "bonds_to_break": ["Br65–H66"], "pairs_that_the_search_drew_together": ["Au49–Br65", "Au50–H66"]}, "outcome": "One saddle was found on the path. The lowest product found is Br (on 3 Au) + H (on 3 Au).", "values": [{"quantity": "barrier", "definition": "The energy of the saddle less that of the path's start.", "eV": {"r²SCAN+rVV10": 0.21, "rev-vdW-DF2": 0.26, "RPBE": 0.51}, "agreement": "The slab's 2 methods with dispersion span 0.05 eV, or 24% of r²SCAN+rVV10's value.", "zero_point_term_to_add_eV": {"r²SCAN+rVV10": -0.03}}, {"quantity": "saddle's energy from the gas", "definition": "The energy of the saddle less that of the reactants apart. It's negative where the saddle lies below the gas's level.", "eV": {"r²SCAN+rVV10": -0.11, "rev-vdW-DF2": 0.02, "RPBE": 0.65}, "agreement": "The slab's 2 methods with dispersion lie on both sides of zero, and span 0.13 eV, or 118% of r²SCAN+rVV10's value. RPBE, without dispersion, has the opposite sign to r²SCAN+rVV10.", "zero_point_term_to_add_eV": {"r²SCAN+rVV10": -0.03}}, {"quantity": "reverse barrier", "definition": "The energy of the saddle less that of the path's end.", "eV": {"r²SCAN+rVV10": 0.43, "rev-vdW-DF2": 0.31, "RPBE": 0.23}, "agreement": "The slab's 2 methods with dispersion span 0.12 eV, or 28% of r²SCAN+rVV10's value.", "zero_point_term_to_add_eV": {"r²SCAN+rVV10": -0.04}}, {"quantity": "largest rise", "definition": "Each method's own largest rise from one state to a later one, between the reactants and the products, among the states that it calculated. In r²SCAN+rVV10 it's from the path's start to the saddle.", "eV": {"r²SCAN+rVV10": 0.21, "rev-vdW-DF2": 0.26, "RPBE": 0.65}, "agreement": "The slab's 2 methods with dispersion span 0.05 eV, or 24% of r²SCAN+rVV10's value.", "zero_point_term_to_add_eV": {"r²SCAN+rVV10": -0.03}}, {"quantity": "adsorption energy", "definition": "The energy of the path's start less that of the reactants apart. It's negative where the gas binds, before it reacts. Only places near the reacting sites were searched.", "eV": {"r²SCAN+rVV10": -0.33, "rev-vdW-DF2": -0.24, "RPBE": 0.14}, "agreement": "The slab's 2 methods with dispersion agree on the sign, and span 0.09 eV, or 27% of r²SCAN+rVV10's value. RPBE, without dispersion, has the opposite sign to r²SCAN+rVV10.", "zero_point_term_to_add_eV": {"r²SCAN+rVV10": 0.0}}, {"quantity": "reaction energy", "definition": "The energy of the path's end less that of the reactants apart. It's negative where the step releases energy. The product is the minimum in which this path ends, and may not be the lowest.", "eV": {"r²SCAN+rVV10": -0.54, "rev-vdW-DF2": -0.29, "RPBE": 0.41}, "agreement": "The slab's 2 methods with dispersion agree on the sign, and span 0.25 eV, or 46% of r²SCAN+rVV10's value. RPBE, without dispersion, has the opposite sign to r²SCAN+rVV10.", "zero_point_term_to_add_eV": {"r²SCAN+rVV10": 0.01}}, {"quantity": "reaction energy to the lowest product found", "definition": "The energy of the same bond's splitting, to the lowest product of a separate search over sites and conformers, which a learned potential proposed and DFT relaxed. No path to that product was calculated. This case's series take this value. In it Br65 is bonded to Au61, Au64 and Au49; H66 is bonded to Au51, Au55 and Au50.", "eV": {"r²SCAN+rVV10": -0.75, "rev-vdW-DF2": -0.45, "RPBE": 0.28}, "agreement": "The slab's 2 methods with dispersion agree on the sign, and span 0.30 eV, or 40% of r²SCAN+rVV10's value. RPBE, without dispersion, has the opposite sign to r²SCAN+rVV10."}], "rate_constants": {"about": "log₁₀ of rates in s⁻¹ over one saddle at one site, by harmonic transition-state theory. Each takes its method's energies, and r²SCAN+rVV10's quantum vibrations of the atoms that the zero-point terms cover, with those under 50 cm⁻¹ raised to that. The spread is that of the methods with dispersion. It isn't the whole error, since tunnelling, other paths, anharmonic motion and the other atoms' entropy are left out. None is given where a barrier is too low for the theory, or from a molecule that the method binds by under 3kT. They haven't been checked against measurements, and aren't rates of growth or etching.", "tables": [{"of": "From the gas over the saddle. It's for a free site and an ideal gas at 1 Torr, and holds while adsorbed molecules mostly desorb again. None is given where they would mostly fill the site.", "rates": [{"celsius": 25, "log10_per_second": {"r²SCAN+rVV10": null, "rev-vdW-DF2": 2.8, "RPBE": -7.8}}, {"celsius": 250, "log10_per_second": {"r²SCAN+rVV10": 4.1, "rev-vdW-DF2": 2.8, "RPBE": -3.2}, "spread_in_decades": 1.3}, {"celsius": 600, "log10_per_second": {"r²SCAN+rVV10": 3.7, "rev-vdW-DF2": 3.0, "RPBE": -0.6}, "spread_in_decades": 0.7}]}, {"of": "From the path's start over the saddle. The molecule can desorb instead, so this doesn't rank gases by how readily they react.", "rates": [{"celsius": 25, "log10_per_second": {"r²SCAN+rVV10": 9.1, "rev-vdW-DF2": 8.2, "RPBE": null}, "spread_in_decades": 0.9}, {"celsius": 250, "log10_per_second": {"r²SCAN+rVV10": 10.4, "rev-vdW-DF2": 9.9, "RPBE": null}, "spread_in_decades": 0.5}, {"celsius": 600, "log10_per_second": {"r²SCAN+rVV10": 11.1, "rev-vdW-DF2": 10.8, "RPBE": null}, "spread_in_decades": 0.3}]}, {"of": "Backwards from the path's end over the saddle.", "rates": [{"celsius": 25, "log10_per_second": {"r²SCAN+rVV10": 5.8, "rev-vdW-DF2": 7.7, "RPBE": 9.0}, "spread_in_decades": 1.9}, {"celsius": 250, "log10_per_second": {"r²SCAN+rVV10": 8.6, "rev-vdW-DF2": 9.7, "RPBE": 10.5}, "spread_in_decades": 1.1}, {"celsius": 600, "log10_per_second": {"r²SCAN+rVV10": 10.2, "rev-vdW-DF2": 10.8, "RPBE": 11.3}, "spread_in_decades": 0.6}]}]}, "states": {"about": "All of these are r²SCAN+rVV10's, unless a key names another method. An atom's number is its place in the cell, and a bonded neighbour is any atom within about 1.3 times the sum of the covalent radii, which at a saddle can be a mere contact. Energies count from the surface before the step, with any arriving gas far away. An imaginary wavenumber is from DFT's curvature along a direction that the optimiser's model gave, so its size is a lower limit. Stiff vibrations are the harmonic ones above 1300 cm⁻¹, of the atoms around the reacting bonds alone. Where a molecule has no bound empty level, its LUMO is a state of its box. A d band's centre is taken from 10 eV below the Fermi level to 5 eV above. The dipole is the whole cell's, and is positive where its positive end is on top.", "in_order": [{"state": "the surface before the step", "is": "a minimum", "bonded_neighbours_Å": {"Au49": "9 Au at 2.90 to 2.92", "Au50": "9 Au at 2.90 to 2.92"}, "bader_charges_e": {"Au49": -0.03, "Au50": -0.03}, "work_function_eV": 5.26, "d_band_centres_from_the_fermi_level_eV": {"Au49": -3.68, "Au50": -3.68}, "dipole_e_Å": -0.01}, {"state": "the arriving gas", "is": "a molecule of HBr", "lengths_Å": {"Br65–H66": 1.42}, "stiff_vibrations_per_cm": [2637], "bonded_neighbours_Å": {"Br65": "H66 1.42", "H66": "Br65 1.42"}, "bader_charges_e": {"Br65": -0.13, "H66": 0.13}, "homo_lumo_gap_eV": {"r²SCAN+rVV10": 6.8}}, {"state": "the path's start", "is": "a minimum", "energy_eV": -0.33, "lengths_Å": {"Br65–H66": 1.47, "Au49–Br65": 3.55, "Au50–H66": 2.13}, "stiff_vibrations_per_cm": [1966], "bonded_neighbours_Å": {"Au49": "9 Au at 2.89 to 2.93", "Au50": "9 Au at 2.89 to 2.93", "Br65": "H66 1.47", "H66": "Br65 1.47"}, "bader_charges_e": {"Au49": -0.01, "Au50": -0.07, "Br65": -0.19, "H66": 0.15, "sum over the atoms from the gas": -0.04}, "work_function_eV": 5.41, "dipole_e_Å": -0.1}, {"state": "the saddle", "is": "a saddle", "energy_eV": -0.11, "lengths_Å": {"Br65–H66": 1.92, "Au49–Br65": 2.86, "Au50–H66": 1.65}, "imaginary_wavenumber_per_cm": 235, "stiff_vibrations_per_cm": [1381], "bonded_neighbours_Å": {"Au49": "9 Au at 2.83 to 3.10, Br65 2.86", "Au50": "H66 1.65, 9 Au at 2.83 to 3.10", "Br65": "Au49 2.86, Au54 2.87", "H66": "Au50 1.65"}, "bader_charges_e": {"Au49": 0.05, "Au50": -0.08, "Br65": -0.29, "H66": 0.15, "sum over the atoms from the gas": -0.14}, "work_function_eV": 5.4, "dipole_e_Å": -0.1, "other_bonds_since_the_reactants": "Au54–Br65 formed"}, {"state": "the path's end", "is": "a minimum", "energy_eV": -0.54, "lengths_Å": {"Br65–H66": 3.68, "Au49–Br65": 2.78, "Au50–H66": 1.59}, "stiff_vibrations_per_cm": [2025], "bonded_neighbours_Å": {"Au49": "Br65 2.78, 9 Au at 2.83 to 3.11", "Au50": "H66 1.59, 9 Au at 2.87 to 3.00", "Br65": "Au53 2.74, Au49 2.78, Au54 2.78", "H66": "Au50 1.59"}, "bader_charges_e": {"Au49": 0.05, "Au50": -0.03, "Br65": -0.32, "H66": 0.0, "sum over the atoms from the gas": -0.32}, "work_function_eV": 5.39, "dipole_e_Å": -0.08, "other_bonds_since_the_reactants": "Au53–Br65 and Au54–Br65 formed"}]}, "structures": {"about": "Positions in Å of the reacting groups and the atoms that hold them, with the vacuum along +z. The minima and saddles are r²SCAN+rVV10's. The slab is periodic in its plane, so two bonded atoms may be printed a cell apart.", "the path's start": "Au49 -0.01 6.69 13.09; Au50 -1.48 9.23 13.12; Au53 2.89 6.70 13.11; Au54 1.45 9.22 13.09; Br65 -0.25 8.22 16.29; H66 -0.95 8.79 15.13", "the saddle": "Au49 0.01 6.59 13.09; Au50 -1.56 9.27 13.14; Au53 2.96 6.66 13.07; Au54 1.54 9.25 13.09; Br65 0.54 8.05 15.50; H66 -0.95 8.92 14.64", "the path's end": "Au49 -0.08 6.62 13.09; Au50 -1.52 9.25 13.17; Au53 2.99 6.64 13.10; Au54 1.47 9.32 13.10; Br65 1.48 7.51 15.22; H66 -1.68 9.34 14.74"}, "run_times": ["search for the step's paths with the learned potential PET-MAD and D3(BJ) (66 atoms): 356 s on 16 vCPUs (AMD EPYC).", "starts for a second search with the learned potential PET-MAD and D3(BJ) (66 atoms): 100 s on 8 vCPUs (Intel Xeon).", "searches for saddles and their ends with a learned potential, and not DFT (66 atoms): 14 s on one shared H100.", "single points on a second search's paths with the learned potential PET-MAD and D3(BJ) (66 atoms): 24 s on 4 vCPUs (AMD EPYC).", "r²SCAN+rVV10 relaxation, with the learned potential PET-MAD choosing the steps, 6 runs (64 to 66 atoms): 167 to 1,796 s each on 16 vCPUs (AMD EPYC 9755, Intel Xeon, Intel Xeon 6975P-C).", "r²SCAN+rVV10 single point, with a search for lower electronic states, 9 runs (64 to 66 atoms): 514 to 1,234 s each on 16 vCPUs (AMD EPYC, AMD EPYC 9755, Intel Xeon, Intel Xeon 6975P-C).", "r²SCAN+rVV10 relaxation of a molecule in the DFT code, with the learned potential PET-MAD choosing the steps (2 atoms): 11 s on 8 vCPUs (AMD EPYC).", "r²SCAN+rVV10 single point of a molecule in the DFT code, with a search for lower electronic states (2 atoms): 13 s on 8 vCPUs (AMD EPYC).", "r²SCAN+rVV10 search for saddles and their ends in the DFT code, with the learned potential PET-MAD choosing the steps (66 atoms): 3,383 s on 16 vCPUs (Intel Xeon).", "rev-vdW-DF2 single point, with a search for lower electronic states, 2 runs (64 to 66 atoms): 482 to 612 s each on 16 vCPUs (Intel Xeon, Intel Xeon 6975P-C).", "RPBE single point, with a search for lower electronic states, 2 runs (64 to 66 atoms): 426 to 572 s each on 16 vCPUs (AMD EPYC 9755, Intel Xeon).", "rev-vdW-DF2 single point of a molecule in the DFT code, with a search for lower electronic states (2 atoms): 11 s on 8 vCPUs (AMD EPYC).", "RPBE single point of a molecule in the DFT code, with a search for lower electronic states (2 atoms): 6 s on 8 vCPUs (AMD EPYC).", "rev-vdW-DF2 single points on 3 structures in the DFT code, with a search for lower electronic states (66 atoms): 1,418 s on 16 vCPUs (Intel Xeon).", "RPBE single points on 3 structures in the DFT code, with a search for lower electronic states (66 atoms): 3,715 s on 16 vCPUs (Intel Xeon).", "r²SCAN+rVV10 force constants by finite differences in the DFT code, 4 runs (64 to 66 atoms): 519 to 1,691 s each on 16 vCPUs (AMD EPYC, AMD EPYC 9755, Intel Xeon 6975P-C).", "r²SCAN+rVV10 force constants by finite differences in the DFT code (2 atoms): 19 s on 8 vCPUs (AMD EPYC)."]}